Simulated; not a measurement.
{"formula": "MgCd3O4", "space_group": "P-43m", "property": "refractive index and optical absorption", "method": {"name": "r²SCAN by independent particles, moved to HSE06's gap, without excitons, local fields, phonons or spin–orbit coupling", "program": "dft", "known_error": "In our tests on 54 crystals with direct gaps over 1.2 eV, it missed the refractive index measured below the gap by 3% on average, while Abbe numbers were about a quarter too high, and absorption near the edge was often only half the measured."}, "notes": ["The onsets share the error of HSE06's gap. In our tests on 31 oxides and halides of Zn, Cd, Ga, In, Ge, Sn or Sb, HSE06's gap was nearly always narrower than the measured one, by 0.55 eV on average.", "The remaining notes are on the crystal's structure and ground state.", "The gap of an oxide of Zn, Cd, In or tetravalent Sn in r²SCAN is often half the real one."], "caution": "Some of these results are doubtful; see the notes after them.", "values": {"refractive_index_at_long_wavelengths": 2.05, "electronic_permittivity": 4.19, "refractive_index_at_589_nm": 2.3, "abbe_number": null, "onset_of_direct_absorption_at_1_per_μm_eV": 1.84, "onset_above_band_gap_eV": 0.01, "onset_of_direct_absorption_at_10_per_μm_eV": 2.4, "direct_absorption_at_589_nm_per_μm": 7.4, "efficiency_of_an_ideal_solar_cell_0.5_μm_thick_by_direct_absorption_percent": 25.9}, "structure": {"cell": {"a": 4.938}, "sites": [["Mg", "1a", 0, 0, 0], ["Cd", "3c", 0, 0.5, 0.5], ["O", "4e", 0.2315, 0.2315, 0.2315]], "relaxed_in": "r²SCAN", "starting_structure": "a calculated one from the Alexandria database"}, "ground_state": {"method": "r²SCAN", "program": "dft", "energy_above_hull_meV_per_atom": 110, "magnetic_order": "none"}, "notes_on_the_results": {"notes": ["Every transition is moved up by 0.95 eV, which makes the least direct gap 1.84 eV, as in HSE06. That is also its band gap, to within 0.02 eV.", "The transition across r²SCAN's least direct gap, at Γ, is allowed: its Kane energy 2|p|²/m is 4.02 eV, as a mean over polarisations. That is summed over the 3 transitions within about 0.03 eV of the lowest.", "Up to 9 eV, the mean ε₂, smoothed, has peaks of 1.8 at 2.6 eV and 2.2 at 6.8 eV.", "Light of 589 nm lies above the direct gap, so the index there is the real part of a complex one, which we haven't tested and which can change fast with the wavelength. The index doesn't rise from 656 nm to 486, where it is 2.43 and 2.12, so it has no Abbe number.", "Sunlight (AM1.5G) offers 18.9 mA/cm² above the band gap of 1.83 eV, of which a film 500 nm thick on a mirror, with no reflection at its front, absorbs 18.4. With only the radiative loss of a perfect absorber with that gap, a film's efficiency would be 25.9%. That is as uncertain as the absorption near the edge.", "The shift exceeds the gap that it corrects, so the strength of the absorption near the edge is uncertain.", "The remaining notes are on the crystal's structure and ground state.", "Another structure of this formula, one built by analogy with a form of CaCd₃O₄, in space group Cmmm, lies 49 meV per atom below the crystal."]}, "run_times": {"this_property": ["HSE06 single point (8 atoms, 128 k-points): 13 s on 16 vCPUs (AMD EPYC).", "HSE06 single point with band energies (8 atoms, 128 k-points, bands at 1 k-point): 17 s on 16 vCPUs (AMD EPYC).", "r²SCAN single point with independent-particle optics, 2 runs (8 atoms, 256 k-points): 8 s (1 k-point for the optics, 12 empty bands) and 53 s (26 empty bands) on 4 vCPUs (AMD EPYC).", "Together these used 12 vCPU-minutes."]}}